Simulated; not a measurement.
{"formula": "C19H15N3O3", "space_group": "P-1", "property": "refractive index and optical absorption", "method": {"name": "r²SCAN+rVV10 by independent particles, moved to HSE06's gap, without excitons, local fields, phonons or spin–orbit coupling", "program": "dft", "known_error": "In our tests on three crystals of molecules or rare-gas atoms the refractive index was 6 to 9% too high, partly because their relaxed cells are denser than the measured ones."}, "notes": ["Local fields, which are strong in a molecule or a molecular ion, would lower the index most along its bonds, and can halve the birefringence, though they hardly changed a carbonate's.", "The onsets rest on HSE06's gap, which is too narrow in such crystals, and leave out excitons, which lower a real edge and so take back much of that error, or reverse it. In our two tests, that gap lay 0.3 and 0.4 eV above the measured edge of absorption.", "Coordinates of k are in the reciprocal axes of the conventional cell.", "The remaining notes are on the crystal's structure and ground state.", "In a crystal of molecules, the gap in r²SCAN+rVV10 was typically 35 to 45% narrower than by G₀W₀ in our tests."], "values": {"refractive_index_at_long_wavelengths": 1.83, "electronic_permittivity": 3.34, "refractive_index_at_589_nm": 1.9, "refractive_index_at_589_nm_by_polarisation": {"at 30° from a": 1.75, "at 45° from b": 1.83, "another way at 45° from b": 2.09}, "birefringence_at_long_wavelengths": 0.295, "birefringence_at_589_nm": 0.347, "abbe_number": 14, "onset_of_direct_absorption_at_1_per_μm_eV": 3.28, "onset_above_band_gap_eV": 0.05, "onset_of_direct_absorption_at_10_per_μm_eV": 3.38, "direct_absorption_at_589_nm_per_μm": 0, "efficiency_of_an_ideal_solar_cell_0.5_μm_thick_by_direct_absorption_percent": 2.3}, "structure": {"cell": {"a": 7.016, "b": 7.405, "c": 15.069, "alpha": 102.03, "beta": 95.19, "gamma": 100.51}, "sites": [["C", "2i", -0.013, 0.111, 0.2202], ["C", "2i", 0.0198, 0.1139, 0.1308], ["C", "2i", 0.0888, 0.6623, 0.1154], ["C", "2i", 0.0977, 0.2495, 0.2924], ["C", "2i", 0.1604, 0.2561, 0.1137], ["C", "2i", 0.1872, 0.7377, 0.4811], ["C", "2i", 0.2016, 0.9269, 0.4791], ["C", "2i", 0.2375, 0.3927, 0.2752], ["C", "2i", 0.2707, 0.6906, 0.5582], ["C", "2i", 0.2681, 0.3986, 0.1857], ["C", "2i", 0.2942, 0.068, 0.554], ["C", "2i", 0.2953, 0.7262, 0.1489], ["C", "2i", 0.3281, 0.8583, 0.2447], ["C", "2i", 0.3668, 0.8313, 0.633], ["C", "2i", 0.3763, 0.0218, 0.6323], ["C", "2i", 0.3993, 0.8346, 0.0823], ["C", "2i", 0.4037, 0.5622, 0.1635], ["C", "2i", 0.4401, 0.3277, 0.7592], ["C", "2i", 0.479, 0.1644, 0.7125], ["H", "2i", 0.0667, 0.9941, 0.9255], ["H", "2i", 0.0732, 0.2475, 0.3623], ["H", "2i", 0.1238, 0.9994, 0.767], ["H", "2i", 0.1091, 0.6291, 0.4229], ["H", "2i", 0.1363, 0.964, 0.4192], ["H", "2i", 0.1849, 0.2598, 0.044], ["H", "2i", 0.2579, 0.5436, 0.561], ["H", "2i", 0.2134, 0.8132, 0.2848], ["H", "2i", 0.2507, 0.6352, 0.9688], ["H", "2i", 0.3224, 0.5011, 0.332], ["H", "2i", 0.3041, 0.2147, 0.552], ["H", "2i", 0.3261, 1.003, 0.2412], ["H", "2i", 0.4257, 0.7938, 0.6941], ["H", "2i", 0.4054, 0.8316, 0.948], ["H", "2i", 0.4669, 0.5103, 0.1019], ["O", "2i", 0.1253, 0.3042, 0.6924], ["O", "2i", 0.2806, 0.5696, 0.7822], ["O", "2i", 0.4811, 0.0176, 0.8852], ["N", "2i", 0.0761, 0.3807, 0.9117], ["N", "2i", 0.2714, 0.4045, 0.7428], ["N", "2i", 0.3538, 0.7553, 0.9933]], "relaxed_in": "r²SCAN+rVV10", "starting_structure": "a measured one from the Crystallography Open Database"}, "ground_state": {"method": "r²SCAN+rVV10", "program": "dft", "energy_above_hull_meV_per_atom": 302, "magnetic_order": "none"}, "notes_on_the_results": {"notes": ["Every transition is moved up by 0.77 eV, which makes the least direct gap 3.28 eV, as in HSE06. The band gap in HSE06 is 3.23 eV, and without phonons nothing is absorbed between the two.", "The transition across r²SCAN+rVV10's least direct gap, at the zone-boundary point k = (0, 0, 0.5), is weak: its Kane energy 2|p|²/m is 0.23 eV, as a mean over polarisations. That is summed over the 2 transitions within about 0.03 eV of the lowest. The first transition at that point whose mean Kane energy is 1 eV or more lies 1.78 eV higher. But absorption is strong just above that gap, so the transition across the least direct gap doesn't describe the edge.", "Some polarisation reaches 1 per μm at 3.28 eV, and at 3.37 eV all of them do, a spread of 0.09 eV. The first polarisation lies at 31° from b and the last at 45° from c, 85° apart.", "Up to 10 eV, the mean ε₂, smoothed by 0.1 eV, has peaks of 2.3 at 3.5 eV, 5.3 at 6.0 eV and 1.7 at 8.7 eV.", "The remaining notes are on the crystal's structure and ground state.", "Its volume ends 8% smaller than in the measured structure from which it began. The calculation leaves out thermal and zero-point expansion."]}, "run_times": {"this_property": ["HSE06 single point with band energies (80 atoms, 12 k-points, bands at 6 k-points): 60 s on 32 vCPUs (Intel Xeon).", "r²SCAN+rVV10 single point with independent-particle optics (80 atoms, 24 k-points, 310 bands, k·p interpolation between the k-points): 1.7 min on 16 vCPUs (Intel Xeon).", "r²SCAN+rVV10 single point with independent-particle optics (80 atoms, 24 k-points, 1 k-point for the optics, 110 empty bands): 53 s on 16 vCPUs (Intel Xeon).", "Together these used 73 vCPU-minutes."]}}